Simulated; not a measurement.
{"formula": "BaAg2SnS4", "space_group": "I222", "property": "the band gap as a Kohn–Sham gap plus an explicit derivative discontinuity", "method": {"name": "the GLLB-SC potential, starting from the crystal as relaxed in r²SCAN", "program": "GPAW 26.7.0", "run_in": "GLLB-SC", "in_general": "Kuisma and colleagues' potential (2010) models exact exchange, and jumps when an electron is added. It runs self-consistently on the ground state's structure, in any antiferromagnetic order, without spin–orbit coupling. Against measured gaps (Tran and Blaha's list, 2017), at measured cells, ours err by 0.35 eV without bias for 29 common s–p semiconductors. They average 0.8 eV too high for 19 wide-gap insulators, and 0.9 too low for four copper(I) compounds. GPAW gives the levels and the discontinuity, and our own scripts find the band edges. Any check in JDFTx uses pseudopotentials from an atomic solver of our own, since it can't read GPAW's files."}, "structure": {"cell": {"a": 6.862, "b": 7.232, "c": 8.188}, "sites": [["Ag", "4i", 0, 0, 0.3134], ["Ba", "2b", 0.5, 0, 0], ["Sn", "2d", 0, 0.5, 0], ["S", "8k", 0.2031, 0.3088, 0.1701]], "relaxed_in": "r²SCAN", "starting_structure": "a measured one from the Crystallography Open Database"}, "values": {"band_gap_in_GLLB-SC_in_eV": 1.36, "excess_of_the_least_direct_gap_over_the_band_gap_in_GLLB-SC_in_eV": 0.65}, "notes_on_the_results": {"notes": ["Band gap in GLLB-SC, by GPAW, on the structure that r²SCAN gave: 1.36 eV, indirect, from the zone-boundary point k = (0, 0, 1) to Γ. The least direct gap is 2.01 eV, at the zone-boundary point k = (0, 0, 1). Here k is in the reciprocal axes of the conventional cell.", "The Kohn–Sham levels lie 0.97 eV apart, and the derivative discontinuity raises the empty ones by 0.39 eV.", "Band gap in r²SCAN itself, by our DFT code in the ground state: 0.82 eV, indirect, from the zone-boundary point k = (0, 0, 1) to Γ."]}, "run_times": {"this_calculation": ["GPAW, GLLB-SC ground state and band-edge search (8 atoms, 96 k-points): 2.3 min on 16 vCPUs (AMD EPYC)."]}}